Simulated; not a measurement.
{"material": "amorphous As₄₃Se₅₇", "family": "selector and phase-change alloys", "design": {"base": "As", "second": "Se", "second_percent": 57, "third": null, "third_percent": 0, "fourth": null, "fourth_percent": 0}, "nominal_atomic_percent": {"As": 43.0, "Se": 57.0}, "method": "One cell of this glass, which learned potentials quenched from the melt and DFT then relaxed. One cell's values scatter about the glass's. The melts were cooled under a load, which was chosen to bring six trial glasses near their measured densities. So fast a quench leaves more disorder than a real glass has, and the composition may really crystallise or unmix. VASP then calculated the cells in r²SCAN+rVV10 at one k-point, without spin. A cell counts as relaxed if no force is over 0.15 eV/Å. A learned potential proposes how the ions follow a strain or a field, and directions in which it slides are pinned. That can leave one cell's modulus a fifth too high. The moduli are Voigt's averages, an upper bound. Neighbours are counted within 0.4 Å of the sum of their covalent radii but not across four-membered rings, and their means are over the atoms. The mean bond length averages each kind of bond's median. The formation energy is from the elements' crystals and molecules, whose runs had their own cutoff and k-meshes, with no correction. The electrons' responses are plain r²SCAN's. The spectrum is of independent electrons on a finer mesh, with the empty bands raised by HSE06's shift. Tauc's line is fitted where α is 100,000 to 400,000 per cm. The index is at 1550 nm, from that spectrum alone. The index leaves out the defects' absorption, below the Tauc gap or under 0.25 eV in r²SCAN. A nearly gapless cell's index can be a fifth from the others'.", "check_against_measurements": {"summary": "Against measurements on chalcogenide films and glasses, this method's mean error, and its root-mean-square error in a change, were: density 3% low and 4% (32 cases, and 1 with no value); Young's modulus 14% low and 20% (32 cases); index 7% high and 11% (18 cases); dielectric constant κ 4% high and 24% (8 cases, and 2 with no value); Tauc gap 22% low and 29% (27 cases). Over amorphous materials of all sorts, they were 1% high and 2% for 50 bond lengths, and 1% high and 13% for 53 coordination numbers. Between like materials the Tauc gap did no better than predicting no change. There were too few cases to judge dielectric constant κ. No formation energy or thermal conductivity was compared.", "properties": {"density": {"bar": "met", "least_change_taken_as_resolved": "10%"}, "Young's modulus": {"bar": "missed, with an error in a change of 20%, against a bar of 13% and 44% for predicting no change", "least_change_taken_as_resolved": "22%"}, "refractive index": {"bar": "missed, with an error in a change of 11%, against a bar of 3.5% and 22% for predicting no change", "least_change_taken_as_resolved": "13%"}, "mean bond length": {"bar": "missed, with an error in a change of 2.7% among films, against a bar of 2% and 22% for predicting no change", "least_change_taken_as_resolved": "4%"}, "mean coordination number": {"bar": "missed, with an error in a change of 13% (15% among films), against a bar of 10% and 69% for predicting no change", "least_change_taken_as_resolved": "17%"}}, "failed": {"Tauc gap, between like materials": "an error in a change of 29%, against a bar of 9% and 24% for predicting no change"}}, "atoms_in_the_cell": {"As": 42, "Se": 56}, "density_g_per_cm3": 4.494, "youngs_modulus_gpa": 17.759, "mean_coordination": 2.408, "mean_bond_length_angstrom": 2.432, "formation_energy_ev_per_atom": -0.018, "refractive_index": 2.939, "tauc_gap_ev": 1.552, "bulk_modulus_gpa": 14.067, "shear_modulus_gpa": 6.886, "hse06_gap_between_levels_at_gamma_ev": 0.358, "failures": ["It gave no response to a field. Its gap in r²SCAN is under 0.25 eV, which is too narrow for a finite field."], "structure_from_the_learned_potential": {"cubic_cell_side_angstrom": 14.166, "positions_angstrom": {"As": [[12.3, 8.113, 12.54], [7.145, 11.666, 10.498], [13.175, 12.361, 2.931], [2.32, 4.369, 13.117], [11.909, 8.778, 6.574], [4.284, 4.312, 3.767], [13.366, 11.088, 8.871], [0.235, 7.114, 1.425], [12.853, 2.352, 2.7], [4.189, 6.698, 7.851], [5.814, 8.38, 10.015], [6.098, 4.833, 9.567], [0.816, 8.437, 4.662], [9.722, 13.207, 11.706], [4.638, 3.958, 6.203], [0.504, 4.723, 4.196], [8.997, 13.219, 5.814], [12.968, 8.14, 3.204], [1.33, 11.47, 6.284], [3.679, 12.046, 6.759], [8.22, 2.018, 10.561], [6.146, 3.134, 0.834], [13.379, 13.532, 11.233], [9.629, 2.197, 1.31], [7.074, 6.687, 1.795], [0.503, 4.795, 10.205], [11.357, 6.756, 9.206], [7.875, 9.649, 9.299], [8.942, 4.295, 11.245], [4.148, 13.643, 0.66], [2.298, 1.098, 6.558], [10.16, 2.591, 5.973], [4.233, 10.224, 8.418], [6.382, 11.29, 1.781], [11.23, 13.946, 2.973], [11.722, 2.347, 9.578], [6.459, 9.139, 4.704], [10.344, 8.024, 1.221], [2.715, 0.871, 11.669], [0.433, 13.749, 5.786], [2.992, 10.09, 11.965], [11.163, 13.494, 0.512]], "Se": [[11.385, 3.797, 7.687], [8.833, 9.008, 4.078], [12.547, 11.245, 11.194], [0.659, 9.136, 0.214], [1.461, 12.986, 11.901], [13.372, 2.784, 5.022], [11.476, 1.615, 13.989], [6.794, 10.617, 7.416], [13.433, 13.527, 8.815], [13.476, 12.841, 0.583], [1.734, 10.585, 4.081], [5.405, 9.608, 12.012], [11.295, 3.984, 11.313], [11.6, 6.368, 14.09], [3.082, 2.244, 3.359], [10.98, 0.335, 6.368], [14.131, 2.423, 9.765], [5.931, 2.76, 10.808], [0.362, 3.95, 1.902], [10.887, 3.776, 2.606], [3.999, 0.715, 4.895], [6.368, 13.748, 1.595], [2.823, 4.369, 10.725], [9.499, 12.41, 3.561], [4.97, 4.957, 0.077], [2.095, 7.162, 3.071], [8.616, 6.706, 3.737], [4.722, 13.964, 12.494], [11.394, 10.956, 7.51], [0.788, 13.887, 3.427], [8.197, 8.116, 0.183], [6.211, 6.414, 11.369], [6.035, 11.437, 4.18], [10.465, 8.214, 10.906], [12.629, 6.09, 4.385], [8.391, 3.959, 0.213], [1.892, 2.034, 13.623], [6.524, 3.665, 3.262], [14.1, 5.094, 12.485], [4.133, 11.224, 0.893], [7.904, 2.291, 6.853], [3.268, 13.87, 8.244], [2.603, 5.101, 6.907], [8.953, 12.951, 9.447], [3.588, 8.721, 6.667], [8.159, 0.715, 12.552], [2.216, 9.334, 9.869], [8.419, 4.797, 8.882], [13.358, 7.876, 8.277], [5.917, 6.024, 6.293], [8.447, 11.341, 12.526], [7.674, 0.877, 4.967], [10.014, 7.481, 7.313], [2.584, 8.153, 13.377], [11.362, 9.77, 14.046], [5.472, 8.307, 2.572]]}}, "structure_relaxed_by_dft": {"cubic_cell_side_angstrom": 14.09, "positions_angstrom": {"As": [[12.31, 8.084, 12.488], [6.996, 11.628, 10.584], [13.101, 12.247, 2.725], [2.303, 4.332, 13.146], [11.916, 8.714, 6.468], [4.087, 4.291, 3.877], [13.472, 11.012, 8.797], [0.123, 7.022, 1.37], [12.632, 2.377, 2.597], [4.209, 6.774, 7.817], [5.694, 8.297, 10.187], [6.2, 4.906, 9.552], [0.659, 8.348, 4.668], [9.72, 12.994, 11.789], [4.534, 3.839, 6.282], [0.431, 4.662, 4.249], [8.9, 13.199, 5.898], [12.755, 7.96, 3.198], [1.444, 11.411, 6.145], [3.806, 12.138, 6.439], [8.138, 1.812, 10.407], [5.796, 3.069, 0.93], [13.505, 13.473, 11.118], [9.27, 2.308, 1.452], [6.864, 6.757, 1.663], [0.91, 5.029, 10.015], [11.26, 6.823, 9.201], [7.735, 9.577, 9.481], [9.095, 4.087, 11.047], [4.338, 13.791, 0.708], [2.37, 1.102, 6.218], [10.171, 2.567, 5.916], [4.324, 10.35, 8.085], [6.423, 11.271, 1.782], [11.195, 13.845, 3.1], [12.049, 2.388, 9.282], [6.44, 9.078, 4.64], [10.234, 7.905, 1.169], [2.748, 0.909, 11.622], [0.483, 13.631, 5.52], [2.687, 9.479, 11.852], [10.781, 13.438, 0.668]], "Se": [[11.41, 3.918, 7.566], [8.794, 8.878, 3.968], [12.539, 11.258, 11.099], [0.673, 9.233, 0.541], [1.637, 12.873, 11.883], [13.235, 2.559, 4.895], [11.009, 1.632, 13.97], [6.695, 10.576, 7.526], [13.628, 13.458, 8.697], [13.086, 12.809, 0.359], [1.664, 10.426, 3.962], [5.197, 9.631, 12.087], [11.419, 3.71, 11.245], [11.477, 6.278, 13.908], [2.976, 2.257, 3.154], [10.869, 0.326, 6.593], [0.326, 2.625, 9.434], [5.983, 2.834, 10.833], [0.208, 4.039, 1.904], [10.675, 3.904, 2.547], [3.99, 0.598, 4.496], [6.574, 13.746, 1.602], [3.092, 4.349, 10.874], [9.541, 12.233, 3.741], [4.436, 4.943, 0.275], [1.894, 6.912, 3.163], [8.369, 6.594, 3.584], [4.843, 0.009, 12.419], [11.632, 11.001, 7.272], [0.877, 13.703, 3.149], [8.092, 8.142, 0.104], [6.522, 6.403, 11.406], [6.088, 11.424, 4.197], [10.493, 8.379, 10.879], [12.458, 5.961, 4.499], [7.979, 3.939, 0.209], [1.857, 2.0, 13.595], [6.332, 3.713, 3.226], [13.89, 5.107, 12.099], [4.175, 11.378, 0.909], [7.863, 2.45, 6.731], [3.326, 13.897, 7.993], [2.589, 5.095, 7.094], [8.959, 12.779, 9.526], [3.571, 8.691, 6.496], [8.115, 0.706, 12.476], [2.239, 8.064, 10.103], [8.52, 4.764, 8.788], [13.286, 7.88, 8.264], [5.876, 5.865, 6.211], [8.296, 11.257, 12.618], [7.694, 0.956, 4.897], [9.947, 7.566, 7.298], [2.725, 8.239, 13.973], [11.337, 9.694, 14.07], [5.356, 8.452, 2.53]]}}, "run_times": ["melt and quench on a learned NEP in LAMMPS, and an anneal on PET-MAD-S 1.6, 6 runs (98 to 102 atoms): 964 to 1,169 s each on 4 vCPUs (AMD EPYC).", "r²SCAN+rVV10 relaxation in VASP, 6 runs (98 to 102 atoms): 335 to 1,030 s each on 16 vCPUs (AMD EPYC).", "r²SCAN response to a field in VASP, 3 runs (98 to 102 atoms): 1,243 to 3,345 s each on 16 vCPUs (AMD EPYC, Intel Xeon).", "r²SCAN+rVV10 elastic constants in VASP, 6 runs (98 to 102 atoms): 790 to 1,430 s each on 16 vCPUs (AMD EPYC).", "HSE06 levels in VASP, 4 runs (98 to 102 atoms): 122 to 321 s each on 16 vCPUs (AMD EPYC, Intel Xeon).", "r²SCAN optical spectrum in VASP, 4 runs (98 to 102 atoms): 360 to 776 s each on 16 vCPUs (AMD EPYC, Intel Xeon).", "r²SCAN+rVV10 force constants in VASP, 2 runs (102 atoms): 478 to 684 s each on 16 vCPUs (AMD EPYC).", "r²SCAN response to a field in VASP, with no result: 205 s on 16 vCPUs (AMD EPYC)."]}